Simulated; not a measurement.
{"formula": "FrK3S2", "space_group": "Pmc2_1", "property": "spin–orbit splittings at the band edges", "method": {"name": "r²SCAN with spin–orbit coupling", "program": "dft", "known_error": "In our tests on 11 semiconductors with no atom heavier than tellurium, r²SCAN's split-off energies were typically 5% under the measured ones (in Carrier and Wei, arXiv:cond-mat/0403409), while its gaps are usually too narrow, and its spin splittings have had only one test against measurement (Sakano et al., arXiv:1205.3005)."}, "notes": ["The bands, and so the gap, were made self-consistent with spin–orbit coupling, with no atom moved.", "Coordinates of k are in the reciprocal axes of the conventional cell.", "The remaining notes are on the crystal's structure and ground state.", "Nearly all the compounds of Fr from which the hull is built are copies of like elements' compounds, so a missing competing phase is likelier than usual.", "The gap in r²SCAN+rVV10 is typically 20 to 30% too narrow, by our tests."], "values": {"r²SCAN_gap_without_the_coupling_eV": 2.67, "r²SCAN_gap_with_the_coupling_eV": 2.64, "valence_top_at": "near k = (0.5, 0.03, 0)", "conduction_bottom_at": "Γ", "valence_spin_splitting_meV": 3, "valence_spin_splitting_coefficient_α_eV_Å": 0.08, "conduction_spin_splitting_meV": 0, "conduction_spin_splitting_coefficient_α_eV_Å": "under 0.05"}, "structure": {"cell": {"a": 5.043, "b": 9.419, "c": 8.272}, "sites": [["Fr", "2a", 0, 0.0702, 0], ["K", "2a", 0, 0.3293, 0.3762], ["K", "2b", 0.5, 0.1776, 0.6724], ["K", "2b", 0.5, 0.4322, 0.0489], ["S", "2a", 0, 0.366, 0.7526], ["S", "2b", 0.5, 0.1547, 0.2879]], "relaxed_in": "r²SCAN+rVV10", "starting_structure": "a guess, made by putting other elements into another crystal's structure, with its cell estimated from like compounds, by learned potentials and a fit to DFT's volumes"}, "ground_state": {"method": "r²SCAN+rVV10", "program": "dft", "energy_above_hull_meV_per_atom": 20, "magnetic_order": "none"}, "notes_on_the_results": {"notes": ["Without the coupling, neither edge is a threefold level that lies clear of the other bands, so no split-off energy is given.", "Spins at the valence edge: the band's two branches lie 3.3 meV apart. The edge lies 0.021 Å⁻¹ from the zone-boundary point k = (0.5, 0, 0), where time reversal makes them meet, and under 1 meV higher than the band there. Near that point they part by 2αk, with a linear coefficient α of 0.08 eV Å along [0 1 0] and next to nothing across it. The spins mix Rashba's pattern with Dresselhaus's. Their component along any one axis makes up at most 88% of their squared length, with each direction of k weighted by its splitting squared. Rashba's pattern makes up 18% of the spins' squared length, with the same weights.", "Spins at the conduction edge: the band's two branches lie within 1 meV of each other. Near Γ they have no splitting that is linear in k, or one with a coefficient under 0.05 eV Å. The fit gives about 0.025, which is too small to be resolved here."]}, "run_times": {"this_property": ["r²SCAN single point, 2 runs (12 atoms): 14 s (24 k-points) and 30 s (108 k-points) on 4 vCPUs (Intel Xeon).", "r²SCAN single point with band energies (12 atoms, 24 k-points, bands at 54 k-points): 17 s on 16 vCPUs (Intel Xeon).", "r²SCAN single point with band energies (12 atoms, 24 k-points, bands at 8 k-points): 17 s on 4 vCPUs (Intel Xeon).", "r²SCAN+SOC single point with band energies (12 atoms, 24 k-points, with a search for the band edges over many further k-points): 9.6 min on 16 vCPUs (Intel Xeon).", "Together these used 2.7 vCPU-hours."]}}